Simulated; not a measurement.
{"formula": "Ag3BiSe3", "space_group": "R3c", "property": "refractive index and optical absorption", "method": {"name": "r²SCAN with spin–orbit coupling, by independent particles, with the shift that would give HSE06's gap without the coupling, and without excitons, local fields or phonons", "program": "dft", "known_error": "In our tests it missed 15 measured gaps of compounds of Tl, Pb or Bi by 0.4 eV on average, mostly too low, and eight refractive indices were 4% too high."}, "notes": ["Each transition is smeared by 0.1 eV, which limits how well an onset is placed.", "The remaining notes are on the crystal's structure and ground state.", "r²SCAN+rVV10 puts Cu's and Ag's filled d levels too high, so such a compound's gap is typically 0.6 to 1.1 eV too narrow, and can close.", "With spin–orbit coupling a gap in r²SCAN+rVV10 is usually too narrow, so it needn't be nearer the real one than the gap without."], "caution": "Some of these results are doubtful; see the notes after them.", "structure": {"cell": {"a": 11.774, "c": 8.393}, "sites": [["Ag", "18b", 0.029, 0.3995, 0], ["Bi", "6a", 0, 0, 0.1716], ["Se", "18b", 0.2065, 0.4448, 0.6548]], "relaxed_in": "r²SCAN+rVV10", "starting_structure": "a calculated one, made by putting other elements into a structure from the Materials Project or the Crystallography Open Database and relaxing it with the learned potential PET-OMat"}, "values": {"refractive_index_at_long_wavelengths": 3.37, "electronic_permittivity": 11.4, "refractive_index_at_589_nm": 4.57, "refractive_index_at_589_nm_by_polarisation": {"across c": 4.48, "along c": 4.76}, "birefringence_at_long_wavelengths": 0.005, "birefringence_at_589_nm": 0.279, "abbe_number": null, "onset_of_direct_absorption_at_1_per_μm_eV": 1.43, "onset_above_band_gap_eV": 0.71, "onset_of_direct_absorption_at_10_per_μm_eV": 1.93, "direct_absorption_at_589_nm_per_μm": 24, "efficiency_of_an_ideal_solar_cell_0.5_μm_thick_by_direct_absorption_percent": 12.7}, "ground_state": {"method": "r²SCAN+rVV10", "program": "dft", "energy_above_hull_meV_per_atom": 46, "magnetic_order": "none"}, "notes_on_the_results": {"notes": ["Every transition is moved up by 0.38 eV, which without the coupling would make the least direct gap 1.66 eV, as in HSE06. The coupling narrows r²SCAN's least direct gap by 0.51 eV, to 0.76 eV, which the shift makes 1.15 eV. It narrows r²SCAN's band gap by 0.33 eV, and the same change turns the 1.05 eV in HSE06 into 0.72 eV.", "Some polarisation reaches 1 per μm at 1.41 eV, and at 1.59 eV all of them do, a spread of 0.17 eV. By axis, it is first reached at 1.41 eV across c and 1.59 eV along c.", "Up to 8 eV, the mean ε₂, smoothed by 0.1 eV, has peaks of 15 at 2.4 eV and 12 at 3.4 eV.", "Light of 589 nm lies above the direct gap, so the index there is the real part of a complex one, which we haven't tested and which can change fast with the wavelength. The mean index doesn't rise from 656 nm to 486, where it is 4.45 and 3.65, so it has no Abbe number.", "Sunlight (AM1.5G) offers 59.5 mA/cm² above the band gap of 0.72 eV, of which a film 500 nm thick on a mirror, with no reflection at its front, absorbs 32.3 by direct transitions. With only the radiative loss of a perfect absorber with that gap, a film's efficiency would be 12.7%. With so indirect a gap a real film also absorbs with a phonon's help, as silicon does, and could be far more efficient.", "Without the coupling, by the same functional and shift, absorption would reach 1 per μm at 1.78 eV, which is 0.73 eV above its band gap of 1.05 eV; the spread between polarisations would be 0.33 eV; at 589 nm the absorption would be 2.5 per μm and the index 4.21; a film's efficiency would be 13.7%.", "The coupling could be strong enough here to have inverted the bands, which this crystal's symmetry wouldn't show. If it has, this isn't an ordinary insulator's spectrum."]}, "run_times": {"this_property": ["r²SCAN single point (14 atoms, 3×3×3 k-mesh): 6 s on 4 vCPUs (AMD EPYC 9R05).", "r²SCAN single point (14 atoms, 5×5×5 k-mesh): 7 s on 16 vCPUs (AMD EPYC).", "r²SCAN single point with band energies, 2 runs (14 atoms, 80 k-points): 56 s (bands at 26 k-points) and 68 s (bands at 61 k-points) on 4 vCPUs (Intel Xeon).", "r²SCAN single point with band energies (14 atoms, 80 k-points, bands at 34 k-points): 27 s on 16 vCPUs (Intel Xeon).", "HSE06 single point with band energies (14 atoms, 54 k-points, bands at 5 k-points): 60 s on 16 vCPUs (AMD EPYC).", "HSE06 single point (14 atoms, 54 k-points): 65 s on 16 vCPUs (AMD EPYC).", "r²SCAN+SOC single point with band energies (14 atoms, 54 k-points, with a search for the band edges over many further k-points): 73 s on 16 vCPUs (Intel Xeon).", "r²SCAN+SOC ground state and band symmetries (14 atoms, 4×4×4 k-mesh): 66 s on 16 vCPUs (AMD EPYC).", "r²SCAN+SOC single point with independent-particle optics (14 atoms, 80 k-points, 2,160-point k-mesh for the optics, 364 bands): 28 min on 16 vCPUs (Intel Xeon).", "r²SCAN single point with independent-particle optics (14 atoms, 80 k-points, 2,160-point k-mesh for the optics, 182 bands): 1.7 min on 16 vCPUs (AMD EPYC).", "r²SCAN single point with independent-particle optics (14 atoms, 5×5×5 k-mesh, 182 bands, k·p interpolation between the k-points): 2.6 min on 4 vCPUs (Intel Xeon).", "Together these used 9.6 vCPU-hours."]}}